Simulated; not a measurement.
{"material": "amorphous B₅₄Si₃₁Ti₁₅ oxide", "nominal_atomic_percent": {"B": 19.78, "O": 63.37, "Si": 11.36, "Ti": 5.49}, "how_its_cells_were_made": "The learned potential PET-MAD-S 1.6 cooled 6 melts of about 101 atoms (starting temperature 4000 to 4400 K) at 110 to 120 K/ps, with its pressure corrected to DFT's, to 45% of their starting temperature, and then to 300 K in a few ps. VASP, in r²SCAN+rVV10 without spin, then relaxed each glass's atoms and volume at 0 K. Springs kept the hot anions from pairing. So fast a quench leaves more disorder than a real glass has, and the composition may really crystallise or unmix.", "cell": "Number 4 of 6. One cell's values scatter about the glass's.", "atoms_in_the_cell": {"B": 20, "O": 64, "Si": 12, "Ti": 5}, "structure": {"method": "A learned potential's quench, last relaxed in r²SCAN+rVV10 by our DFT code.", "cubic_cell_side_angstrom": 11.169, "positions_angstrom": {"B": [[8.2, 1.14, 1.52], [9.64, 8.84, 5.38], [8.6, 6.48, 5.28], [9.26, 4.17, 5.5], [0.08, 9.01, 7.09], [0.63, 8.72, 2.64], [5.73, 9.57, 9.8], [0.2, 8.22, 9.32], [6.59, 8.73, 0.83], [9.15, 10.51, 9.42], [4.31, 9.19, 1.81], [2.33, 8.34, 6.05], [0.99, 1.37, 7.08], [5.15, 4.24, 10.01], [4.86, 0.77, 7.31], [0.85, 3.81, 3.02], [6.97, 3.04, 8.88], [11.04, 3.88, 9.65], [1.08, 0.52, 1.08], [3.61, 6.9, 4.42]], "O": [[6.36, 8.71, 10.65], [9.2, 7.64, 4.91], [5.73, 5.45, 9.79], [2.52, 7.5, 4.99], [8.45, 0.85, 6.35], [2.92, 9.31, 9.43], [0.41, 9.21, 8.4], [7.29, 6.31, 4.99], [2.66, 0.6, 4.29], [1.88, 2.05, 6.33], [5.99, 3.08, 9.92], [7.7, 1.01, 0.29], [7.47, 1.82, 8.63], [9.86, 1.52, 4.16], [10.9, 2.63, 10.15], [1.04, 7.46, 2.54], [10.67, 7.11, 8.89], [5.47, 10.86, 10.14], [2.29, 0.35, 1.67], [1.17, 1.27, 8.42], [3.88, 9.84, 2.96], [10.71, 3.65, 2.6], [4.73, 6.66, 5.14], [9.63, 6.74, 0.11], [10.58, 9.11, 2.07], [1.23, 9.77, 3.31], [3.5, 4.45, 7.31], [8.13, 6.5, 9.14], [9.94, 9.02, 6.71], [1.02, 0.48, 10.89], [9.81, 3.15, 6.24], [9.92, 4.66, 9.69], [1.56, 4.88, 2.65], [8.47, 2.38, 2.06], [0.7, 8.29, 10.59], [7.86, 8.46, 1.28], [4.78, 2.15, 7.21], [3.81, 11.16, 7.64], [2.46, 6.37, 0.63], [5.08, 1.52, 1.19], [11.06, 0.82, 6.46], [8.72, 3.87, 4.26], [2.8, 6.67, 9.21], [8.08, 10.47, 8.57], [9.77, 9.89, 4.53], [5.66, 8.97, 1.78], [7.33, 4.16, 8.24], [3.5, 6.54, 3.11], [5.31, 9.09, 8.58], [8.51, 0.02, 2.29], [1.02, 8.77, 6.14], [3.72, 3.02, 4.95], [11.12, 0.66, 1.85], [9.35, 9.53, 10.35], [1.33, 2.82, 3.84], [5.71, 4.31, 5.89], [3.84, 4.06, 10.16], [10.02, 0.38, 9.28], [1.05, 4.33, 9.13], [9.32, 5.47, 5.9], [6.21, 6.4, 7.35], [6.08, 0.19, 7.08], [3.44, 8.81, 0.86], [3.34, 8.73, 6.84]], "Si": [[0.2, 1.15, 9.7], [5.96, 5.91, 5.82], [2.56, 10.74, 3.06], [9.45, 2.87, 3.22], [9.61, 6.23, 9.73], [6.85, 5.7, 8.63], [4.39, 3.48, 6.36], [2.16, 6.31, 2.19], [2.4, 2.12, 4.8], [9.79, 1.56, 5.84], [3.82, 9.58, 8.14], [7.54, 0.52, 7.64]], "Ti": [[2.74, 4.93, 8.94], [10.08, 10.85, 3.02], [5.92, 1.27, 10.99], [9.5, 8.45, 0.61], [2.54, 7.93, 10.64]]}}, "density": {"method": "The volume that VASP's r²SCAN+rVV10 gave after the learned potential's quench.", "known_error": "It was 4% from the measured density (root mean square) in 45 oxide glasses and dense films.", "g_per_cm3": 2.16}, "thermal_conductivity": {"method": "Calculated by the harmonic theory of Allen and Feldman, in r²SCAN+rVV10 without spin, by our plane-wave PAW DFT code. That relaxed the cell's atoms again at its volume, to 0.003 eV/Å, and found its force constants by perturbation theory, at 500 eV and Γ. They were interpolated to 4×4×4 wavevectors, with the long-ranged forces of the Born charges. A mode's diffusivity sums its couplings to the others by the heat flux, and we gave that sum's delta function a Gaussian's standard deviation of 1.7 meV, which is four spacings of the lower half of the modes. The modes have Bose–Einstein statistics, and the structure is frozen at every temperature. Anharmonicity, the long free paths of sound waves, any electrons' heat and a film's interfaces are left out.", "known_error": "It usually reads low, and it failed its check on films. For about 55 bulk oxide glasses at room temperature, it gave a median 0.8 of the measured value, and 0.65 to 1.1 for eight in ten. About a quarter of those were measured as diffusivities, which we multiplied by our own heat capacities. For 19 oxide and nitride films the median was 0.8 too, but that range was 0.5 to 1.6, and it predicted the changes between one laboratory's films no better than assuming none. In–Zn and In–Ga–Zn oxides read 0.45 to 0.75, and no oxide of Hf or Zr could be checked. Other temperatures are nearly unchecked, and the cold values can be much lower still, as Si₃N₄'s was at 100 K.", "at_300_k_w_per_m_k": 0.579, "along_x_y_and_z_at_300_k_w_per_m_k": [0.592, 0.598, 0.547], "by_temperature_w_per_m_k": {"100 K": 0.298, "150 K": 0.401, "200 K": 0.476, "250 K": 0.533, "300 K": 0.579, "400 K": 0.648, "500 K": 0.697, "600 K": 0.733}}, "dielectric_response": {"method": "Perturbation theory in r²SCAN+rVV10 by our DFT code, on a shifted 2×2×2 mesh, with the ions' part from the harmonic modes at Γ. One soft mode can dominate that part in a cell.", "known_error": "These weren't themselves checked against measurements. In 356 oxide cells both constants were a median 2% above those of a method in VASP, whose static constant erred by about 25% against measured oxides. That one was 1.6 to 1.8 times too high for five of nine films with much La or Zr, and only 0.4 to 0.6 of the four highest measured constants, those of Nb₂O₅, SrTa₂O₆, LaLuO₃ and a bismuth borate.", "electronic_dielectric_constant": 2.4, "static_dielectric_constant": 4.48, "mean_born_charges_e": {"B": 2.35, "O": -1.67, "Si": 3.4, "Ti": 3.81}}, "run_times": ["r²SCAN+rVV10 relaxation, perturbation theory with a field and Allen–Feldman sums in our DFT code (101 atoms): 622 s on 16 vCPUs (Intel Xeon)."]}